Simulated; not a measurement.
{"what": "the F 1s, Ga 2p and O 1s XPS lines at a defect", "defect": "a vacancy of O", "passivant": "2 F", "place": "1.2 Å into the amorphous Al₂O₃ from interface 1, amorphous InGaZnO₄ under amorphous Al₂O₃", "stack": "amorphous Al₂O₃ on amorphous InGaZnO₄", "series": ["XPS lines: 2 F at the O vacancy of amorphous Al₂O₃ in a stack of amorphous Al₂O₃ on amorphous InGaZnO₄, by its depth at interface 1, amorphous InGaZnO₄ under amorphous Al₂O₃"], "model": "The clean cell has 270 atoms and is 11.0 × 11.0 Å in the plane. It repeats 14 Å of amorphous InGaZnO₄ and 11 Å of amorphous Al₂O₃, with no vacuum. The periodic stack has 14 Å of amorphous InGaZnO₄ and 11 Å of amorphous Al₂O₃, with two abrupt interfaces and no hydrogen. Both glasses were melted and quenched together, with walls to keep their cations from mixing, on the learned potential NEP89, and then annealed on the learned potential PET-MAD, while a restraint kept the layers from polarising along the normal. This one was chosen from 8 that r²SCAN relaxed, by their energies, gaps, built-in fields and odd coordinations. r²SCAN aged it by keeping whichever of 630 local disturbances lowered it, and relaxed its atoms and its period at a fixed area. The disorder of so small a cell leaves a built-in field of about 0.4 V/nm in the amorphous InGaZnO₄, in r²SCAN. It is one model of many possible local structures.", "method": "XPS binding energies by ΔSCF in VASP 6.6.1, with plane waves to 420 eV and PAW potentials, in the screened hybrid HSE06, the meta-GGA r²SCAN and the GGA PBEsol, each self-consistent. A binding energy is the total energy with one core electron taken from one atom, less the ground state's, with the atoms held. The valence electrons relax about the hole. The hole is spherical and has no spin, and the other core electrons are frozen, so there are no multiplets, spin–orbit splittings, satellites or widths. The structures were relaxed beforehand in our DFT code's HSE06. The runs have the one k-point (¼, ¼, ¼). The electron leaves the cell, and the hole's periodic images are removed by this study's own solution of Komsa and Pasquarello's model, with the layers' calculated optical permittivities. That leaves a lone hole at its nearest interface, with the thick layer on each side going on for ever, and with any layer of under 8.5 Å between them as it is. No layer has free carriers. The defect has the lowest form that a search found near its site, from starts that were built by rule or proposed by learned potentials. It's named as it was built, and its bonds show what it became. Only a few of the added and near atoms have a hole. Most near ones were picked for a bond to an added atom or for the largest change of their potential in our DFT code, so they aren't typical. Each charge has the spin that a search for lower electronic states found in our DFT code, and keeps it with the hole. Of the charges that stayed at the defect, those given are up to three that HSE06 has lowest as the Fermi level crosses the upper half of the gap of amorphous InGaZnO₄, with the one at its top, and the neutral one of a bare O vacancy. None under −4 was tried, and those over +4 only for some impurities and added protons. The defect's own images are removed by that model too, with static permittivities, and its cell is lined up with the clean stack at the far atoms. The PAW files are Al_GW, F, Ga_d, In_d, O and Zn. VASP's warning from BRMIX comes once, as a charged cell's run starts from neutral atoms' densities, and is harmless there. Where mixing didn't settle, a run went on by direct minimisation, and any error from FEXCP is that first try's.", "known_errors": "Against measurements, this study's HSE06 values (r²SCAN's at metals) were off on average by 0.32 eV (28.4%) in 55 shifts of atoms at interfaces or defects (with the right sign in 50 of the 51 of 0.3 eV or more), 0.33 eV (12.1%) in 16 shifts between layers (with the right sign in 16 of the 16 of 0.3 eV or more) and 0.42 eV (42% of a typical shift of 1 eV) in 38 lines counted from another element's or from a metal's Fermi level. Our marks are 25% with nine right signs in ten for each of the first two groups, and 0.5 eV for the third. By those, the first misses. Without GeO₂'s values, whose miss led us to change Ge's PAW file, the first group was 0.29 eV (26.6%) off, and the first misses. 49 more measured values have no calculated one. A measured peak's assignment to a bonding is itself often inferred, and some were measured on another shell, as Ga's and Ge's 3d. Of the shifts in the first two groups, Ga's 6 were 0.39 eV (55%) off, too small; O's 12 were 0.50 eV (32.1%) off. As a test of the frozen core, HSE06's shifts between gas molecules were set against all-electron ΔSCF in PySCF: F 1s was, on average over 9 shifts, 0.05 eV (3%) off, mostly too large; Ga 2p was, on average over 2 shifts, 0.08 eV (5%) too large; O 1s was, on average over 15 shifts, 0.02 eV (1%) off. In r²SCAN, a cell of twice the area moved six shifts in three clean stacks by up to 0.04 eV (4% of a shift of 1 eV), and a 4 × 4 mesh of k-points by up to 0.01. A shift between two layers includes this model's interface dipole. Its error can only be judged from the band offsets, which have the functional's own error too. In our DFT code's HSE06 its barrier for holes from amorphous InGaZnO₄ into amorphous Al₂O₃, as a mean over its interfaces, is 1.21 eV (127%) under one laboratory's measurement, and has the opposite sign, so which side's band edge is the higher is probably wrong here. Over this study's defects the size checks average 0.02, 0.03 and 0.07 eV at charges 0, ±1 and ±2 (about 9, 3 and 6% of the initial-state changes), though far-reaching forms have none. At ±3 and ±4, where few have one, the correction for the defect's images averages 0.4 eV (25%). No higher charge has one, so those are the least sure. ", "conventions": "A shift is positive where the binding energy is higher, and counts from a layer's mean line in the clean stack: Ga 2p and O 1s from that of the amorphous InGaZnO₄ and O 1s from that of the amorphous Al₂O₃. A mean line is that of the layer's regular inner atoms, with their mean initial state and the mean screening of up to three of them. A shift's initial-state part is that of the core's Kohn–Sham level in the ground state, and its final-state part is the rest, which comes from how the hole is screened. Where both layers have an element, each atom's shift counts from the layer in which it lies. No shift between the two layers is given, since this model's interface dipole is probably far from a real stack's. Each binding energy is calculated as a difference from the same line in a gas, and put on an absolute scale by the measured F 1s at 694.23 eV in HF (as given in Huang, J. Chem. Theory Comput., 20, 7990, 2024) and O 1s at 539.9 eV in H₂O (as given in Huang, J. Chem. Theory Comput., 20, 7990, 2024). A shift uses no measured value. The valence edge of amorphous InGaZnO₄ is its bulk's, at the layer's middle in the clean stack, in each functional's own bands, and a crystal's includes spin–orbit coupling. Its distance from this cell's last filled level is our DFT code's, with r²SCAN's for PBEsol. A measurement from the Fermi level is higher by that level's height over the edge. An IAO charge is an atom's charge in our DFT code's intrinsic atomic orbitals, in HSE06, without the hole. Atoms keep their numbers in the clean stack. A depth counts from the plane that divides two layers, which an interface's own atoms can lie on either side of. Interface 1 is amorphous InGaZnO₄ under amorphous Al₂O₃. Interface 2 is amorphous InGaZnO₄ over amorphous Al₂O₃. Added atoms follow the last. A change is an atom's binding energy with the defect, less its own in the clean stack. Places in Å count from the defect's centre, with z across the layers.", "mean_lines_of_the_clean_stack": [{"line": "Ga 2p", "layer": "amorphous InGaZnO₄", "inner_atoms": 11, "of_which_a_hole_counts_in_the_mean": 3, "shift_eV": "the zero", "Ga 2p binding energy from the valence edge of amorphous InGaZnO₄, less that of gaseous GaCl₃ from the vacuum, eV": {"HSE06": -11.14, "r²SCAN": -10.37, "PBEsol": -10.1}, "standard_deviation_of_their_initial_state_shifts_in_PBEsol_eV": 0.19, "slope_of_the_layer's_initial_state_shifts_along_z_in_PBEsol_eV_per_nm": -0.08, "part of the line that is screening by the other layers, in the continuum model, eV": 0.04}, {"line": "O 1s", "layer": "amorphous InGaZnO₄", "inner_atoms": 45, "of_which_a_hole_counts_in_the_mean": 3, "shift_eV": "the zero", "O 1s binding energy from the valence edge of amorphous InGaZnO₄, eV": {"HSE06": 527.74, "r²SCAN": 528.57, "PBEsol": 528.93}, "standard_deviation_of_their_initial_state_shifts_in_PBEsol_eV": 0.34, "slope_of_the_layer's_initial_state_shifts_along_z_in_PBEsol_eV_per_nm": -0.08, "part of the line that is screening by the other layers, in the continuum model, eV": 0.02}, {"line": "O 1s", "layer": "amorphous Al₂O₃", "inner_atoms": 40, "of_which_a_hole_counts_in_the_mean": 3, "shift_eV": "the zero", "standard_deviation_of_their_initial_state_shifts_in_PBEsol_eV": 0.42, "slope_of_the_layer's_initial_state_shifts_along_z_in_PBEsol_eV_per_nm": 0.22, "part of the line that is screening by the other layers, in the continuum model, eV": -0.05}], "the_same_atoms_in_the_clean_stack": [{"atom": "Ga11", "place": "0.5 Å into the amorphous InGaZnO₄ from interface 1", "bonds_angstrom": {"O193": 1.806, "O216": 1.833, "O106": 1.858, "O101": 1.887}, "iao_charge": 1.11, "Ga 2p shift, eV": {"HSE06": -0.2, "r²SCAN": -0.16, "PBEsol": -0.1}, "parts_of_PBEsol's_shift_eV": {"initial_state": -0.24, "final_state": 0.14}}, {"atom": "O202", "place": "3.7 Å into the amorphous Al₂O₃ from interface 1", "bonds_angstrom": {"Al163": 1.741, "Al153": 1.778, "Al176": 1.816}, "bond_angles_degrees": [110, 111, 117], "iao_charge": -0.91, "O 1s shift, eV": {"HSE06": 0.0, "r²SCAN": 0.01, "PBEsol": 0.0}, "parts_of_PBEsol's_shift_eV": {"initial_state": -0.23, "final_state": 0.23}}], "with_the_defect": [{"charge": "0", "net_spin_moment_mu_B": 0, "Fermi levels at which our DFT code's HSE06 has it lowest of the charges that stayed at the defect, in eV over the valence edge of amorphous InGaZnO₄ where that layer comes nearest, in a gap of 2.62 eV": [0.0, 2.62], "place": "2.4 Å into the amorphous Al₂O₃ from interface 1", "new_bonds_angstrom": {"Ga11–F271": 1.93, "Al161–F272": 2.01, "Al164–F272": 1.85, "Al178–F271": 1.74}, "atoms_with_a_hole": [{"atom": "F271", "which": "added", "place": "1.0 Å into the amorphous Al₂O₃ from interface 1", "bonds_angstrom": {"Al178": 1.743, "Ga11": 1.932}, "bond_angles_degrees": [112], "iao_charge": -0.47, "F 1s binding energy on a scale that puts the mean O 1s line of the amorphous Al₂O₃ at 531 eV, eV": {"HSE06": 686.75, "r²SCAN": 686.74, "PBEsol": 686.53}}, {"atom": "F272", "which": "added", "place": "4.9 Å into the amorphous Al₂O₃ from interface 1", "bonds_angstrom": {"Al164": 1.846, "Al161": 2.011}, "bond_angles_degrees": [152], "iao_charge": -0.52, "F 1s binding energy on a scale that puts the mean O 1s line of the amorphous Al₂O₃ at 531 eV, eV": {"HSE06": 685.21, "r²SCAN": 685.31, "PBEsol": 685.17}}, {"atom": "Ga11", "which": "bonded to the added F", "place": "0.6 Å into the amorphous InGaZnO₄ from interface 1", "bonds_angstrom": {"O193": 1.787, "O216": 1.796, "O106": 1.833, "F271": 1.932}, "iao_charge": 1.16, "Ga 2p shift, eV": {"HSE06": 0.3, "r²SCAN": 0.3, "PBEsol": 0.32}, "parts_of_PBEsol's_shift_eV": {"initial_state": 0.09, "final_state": 0.23}, "change_eV": {"HSE06": 0.49, "r²SCAN": 0.46, "PBEsol": 0.42}, "parts_of_PBEsol's_change_eV": {"initial_state": 0.34, "final_state": 0.08}}, {"atom": "O202", "which": "4.1 Å from the defect's centre", "place": "3.7 Å into the amorphous Al₂O₃ from interface 1", "bonds_angstrom": {"Al163": 1.768, "Al153": 1.817, "Al176": 1.877}, "bond_angles_degrees": [107, 110, 115], "iao_charge": -0.88, "O 1s shift, eV": {"HSE06": 0.51, "r²SCAN": 0.52, "PBEsol": 0.5}, "parts_of_PBEsol's_shift_eV": {"initial_state": 0.46, "final_state": 0.04}, "change_eV": {"HSE06": 0.51, "r²SCAN": 0.51, "PBEsol": 0.5}, "parts_of_PBEsol's_change_eV": {"initial_state": 0.69, "final_state": -0.19}}], "near_atoms_angstrom": {"F271": [0.19, -1.13, -1.34], "O137": [-0.86, -0.35, 1.5], "Al164": [-0.89, 1.28, 0.9], "O215": [0.65, 1.87, 0.22], "Al178": [1.15, -2.53, -0.93], "O216": [0.78, 1.49, -2.55], "Ga11": [0.84, -0.27, -2.95], "Al145": [-0.02, -0.88, 3.0], "Al154": [2.19, 1.99, 1.05], "F272": [-0.39, 2.02, 2.51], "O122": [2.69, -2.0, -0.33], "O262": [0.42, -3.61, 0.23], "O202": [-2.55, 2.87, 1.32], "O71": [0.9, 0.38, 3.96], "O264": [1.2, -3.22, -2.53], "O79": [2.36, 2.41, 2.75], "Al161": [0.88, 2.23, 4.06], "O217": [0.84, 4.07, 3.79], "O255": [-0.78, 2.22, 5.13], "O125": [-1.68, 4.42, 3.44], "Al175": [-2.18, 3.13, 4.53]}, "PBEsol's initial-state changes of the near atoms' lines, with no hole, eV": {"O137 1s": -0.11, "Al164 2p": 0.32, "O215 1s": -0.2, "Al178 2p": 0.39, "O216 1s": 0.09, "Ga11 2p": 0.34, "Al145 2p": -0.2, "Al154 2p": -0.14, "O122 1s": 0.15, "O262 1s": 0.19, "O202 1s": 0.69, "O71 1s": -0.35, "O264 1s": 0.06, "O79 1s": -0.13, "Al161 2p": -0.15, "O217 1s": -0.27, "O255 1s": -0.21, "O125 1s": 0.0, "Al175 2p": -0.04}}], "agreement_of_the_functionals_on_the_changes": {"margin": 0.1, "all methods": {"on_each_atom's_sign": {"agree": 2, "disagree": 0}, "on_each_pair's_order": {"agree": 0, "disagree": 0, "too_close_to_tell": 1}}, "r²SCAN against HSE06": {"on_each_atom's_sign": {"agree": 2, "disagree": 0}, "on_each_pair's_order": {"agree": 0, "disagree": 0, "too_close_to_tell": 1}, "mean_difference": -0.015, "mean_absolute_difference_as_percent_of_the_mean_size": 3.0, "mean_absolute_difference_in_changes_between_atoms_as_percent_of_their_mean_size": null}, "PBEsol against HSE06": {"on_each_atom's_sign": {"agree": 2, "disagree": 0}, "on_each_pair's_order": {"agree": 0, "disagree": 0, "too_close_to_tell": 1}, "mean_difference": -0.04, "mean_absolute_difference_as_percent_of_the_mean_size": 8.0, "mean_absolute_difference_in_changes_between_atoms_as_percent_of_their_mean_size": null}}, "median minutes for one hole on 32 CPUs, with each functional starting from the last one's orbitals": {"PBEsol": 6.9, "r²SCAN": 5.7, "HSE06": 58.4}, "run_times": ["single points of the ground state in VASP, in PBEsol, then r²SCAN, then HSE06, 2 runs (270 to 271 atoms): 6,063 to 8,588 s each on 32 vCPUs (AMD EPYC, Intel Xeon).", "single points with a core hole in VASP, in PBEsol, then r²SCAN, then HSE06, 15 runs (270 to 271 atoms): 3,387 to 5,852 s each on 32 vCPUs (AMD EPYC, Intel Xeon)."]}